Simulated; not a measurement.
{"step": "SiI* + H* → HI* + Si*", "face": "tetragonal MoSi₂(112)", "about": "Part of a network of reactions for the thermal atomic layer deposition of MoSi2 on itself. The slab was cut from the crystal at rev-vdW-DF2's lattice (a = 3.215, c = 7.867 Å), and is 8.3 Å thick, with its lowest 57% of atoms held and Si outermost. In rev-vdW-DF2 it had the lowest surface energy of 19 endings of 9 low-index faces that aren't polar, each in its smallest cell, at chemical potentials midway between those of the film's equilibria with its two neighbouring solids. In rev-vdW-DF2's tests of this slab with Cl, CO and an adatom, a finer k-mesh than the energies' moved an energy of adsorption by up to 0.02 eV (1.8%), a wider cell (where the site was the same) by 0.03 eV (2.3%), and more held layers by 0.09 eV (7.4%), where the percentages are of those energies' mean size. Its outer atoms shift off their symmetric places, in patterns that lie within 0.02 eV a cell of one another. The film is taken to be this form of the crystal, though it may grow in another, or be amorphous.", "method": "Plane-wave PAW DFT in our DFT code. rev-vdW-DF2 made the structures and vibrations, from starts that learned potentials proposed, and r²SCAN+rVV10, optB88-vdW and RPBE are single points on those structures. optB88-vdW is close kin to rev-vdW-DF2, so their agreement shows little, and RPBE has no dispersion, so it binds large fragments too weakly. A star marks what is adsorbed. Each fragment is alone in its cell on a clean face, where a film that grows is crowded and rough. Energies are electronic, with no zero-point energy unless they say so. The slab is Mo24Si60, with its lowest 48 atoms held, in a cell of 1.24 nm² by 25 Å, with a dipole correction. Its k-mesh is 2×2 shifted for structures and 3×3 for energies, which are extrapolated from a Gaussian smearing of 0.2 eV. Each energy had a search for lower electronic states. rev-vdW-DF2's also tested for a magnet, and the other methods have spin only where it found one. Wavenumbers are with the slab held still, so by the reduced mass the stretch of a bond to one of its atoms is too low, by up to about half where that atom is much the lighter. Reactants and products are each at their lowest found, and apart, from runs that aren't among those timed here. Atoms count as bonded within 1.22 times the sum of their covalent radii plus 0.1 Å, and hollows of different stacking aren't told apart.", "search": "The learned potential PET-MAD began 36 scans and 80 guesses with the bonds half made, and refined the lowest. Another learned potential climbed from 32 copies of the lowest tops. DFT tried 1 of the lowest paths, and a lower one may exist. Moves between sites and conformers are taken to be faster than the step. One calculator jumped between all these structures, which is the likely cause of any warning on its trajectory's energy.", "known_errors": ["Against 15 barriers of small molecules on Ru, Rh, Ir and NiAl, derived from measurements (three are those of functionals that match molecular beams, one of them RPBE), the mean absolute error was 0.41 eV (46% of the mean size) in rev-vdW-DF2, 0.50 (55%) in r²SCAN+rVV10, 0.35 (39%) in optB88-vdW and 0.16 (18%) in RPBE. On average rev-vdW-DF2 put the 7 from the gas 0.56 eV (77%) too low, the 5 splittings on the surface 0.29 eV (31%) too low and the 3 recombinations 0.28 eV (22%) too high. In rev-vdW-DF2, 29 differences between them of over 0.2 eV (0.87 on average) were 58% off, and 86% had the right sign. So rev-vdW-DF2 missed our pass mark (0.2 eV and 25%, with differences under 50% off and 85% right in sign). RPBE met it. Trends between faces are barely tested. No measured case had a halogen, a precursor or a large ligand, or was on Mo or a silicide.", "A random 162 steps were searched again on PET-MAD alone, about three times as hard and from another seed. In rev-vdW-DF2 its top was over 0.1 eV lower (about 14% of a typical barrier) in 24, and that much higher in 11. Only 10 of the lower ones were converged saddles that lead to the products, and those were at most 0.5 eV lower.", "As a test of the program alone, VASP made r²SCAN+rVV10 single points on the same structures for 1099 steps of smaller fragments without spin. Its barriers differed from our DFT code's by a mean 0.004 eV (0.6% of their mean size), and by at most 0.03."], "outcome": "On the lowest proposed path DFT couldn't converge this step's saddle, so the barrier is only an estimate, which may be too high or too low. The top is no stationary point: DFT relaxed it with its reacting coordinates held where PET-MAD's path was highest, and with springs on any other bond within the adsorbate that was about to part. ", "reaction_energy_eV": {"rev-vdW-DF2": 1.23, "r²SCAN+rVV10": 1.45, "optB88-vdW": 1.24, "RPBE": 1.25, "range": "0.22 eV, 17% of their mean size (0.22 eV without RPBE)", "signs": "agree"}, "in_rev-vdW-DF2": {"apart": {"SiI*": "Si to 1 Mo and 4 Si", "H*": "H to 1 Si", "HI*": "no bond to the slab", "Si*": "Si to 1 Mo and 4 Si"}, "at_the_top": {"bonds_to_the_slab_Å": {"Si1–Si(s)": [2.51, 2.51, 2.52, 2.61], "Si1–Mo(s)": [2.91], "I2–Si(s)": [3.09]}, "own_bonds_Å": {"I2–H3": 1.77}, "bader_charge_e": -0.15, "bader_charges_e": {"Si1": 0.0, "I2": -0.1, "H3": -0.06}, "work_function_eV": {"clean": 4.58, "with_it": 4.7}, "d_band_centre_of_the_bonded_atoms_when_clean_eV": -0.28, "largest_move_of_a_slab_atom_Å": 0.49, "wavenumbers_cm-1": "28i 31 43 144 224 244 367 558 880", "structure_Å": "Si1 0.00 0.00 0.71; I2 -2.81 2.51 2.58; H3 -2.13 3.38 1.20; Si(s) 0.26 -0.30 -1.76; Mo(s) -0.51 2.13 -1.20; Si(s) -1.34 -1.89 -0.47; Si(s) 1.87 1.28 -0.37; Si(s) -2.30 0.78 0.07"}}, "doubts": ["Some of these results are doubtful; see the notes after them."], "notes_on_the_results": {"doubts": ["SiI* moves distant atoms of the slab by up to 0.43 Å, so its energy may include a change of the face itself."]}, "run_times": ["a search for a fragment's poses with the learned potential PET-MAD (86 atoms): 214 s on 16 vCPUs (AMD EPYC).", "a search for a step's saddles with the learned potential PET-MAD (87 atoms): 2,707 s on 16 vCPUs (Intel Xeon).", "rev-vdW-DF2 search for a saddle and its ends in our DFT code, with the learned potential PET-MAD choosing the steps, 2 runs (87 atoms): 350 to 3,645 s each on 16 vCPUs (AMD EPYC).", "rev-vdW-DF2 relaxation of a slab in our DFT code (84 atoms): 23 s on 16 vCPUs (AMD EPYC).", "rev-vdW-DF2 single point on a slab in our DFT code, with a search for lower electronic states, 3 runs (84 to 87 atoms): 16 to 295 s each on 16 vCPUs (AMD EPYC).", "r²SCAN+rVV10 single point on a slab in our DFT code, with a search for lower electronic states, 2 runs (84 to 87 atoms): 92 to 155 s each on 16 vCPUs (AMD EPYC).", "optB88-vdW single point on a slab in our DFT code, with a search for lower electronic states, 2 runs (84 to 87 atoms): 29 to 45 s each on 16 vCPUs (AMD EPYC).", "RPBE single point on a slab in our DFT code, with a search for lower electronic states, 2 runs (84 to 87 atoms): 41 to 48 s each on 16 vCPUs (AMD EPYC).", "searches for saddles and their ends with a learned potential, and not DFT (87 atoms): 22 s on one shared H100.", "rev-vdW-DF2 force constants of an adsorbate by finite differences in our DFT code (87 atoms): 276 s on 16 vCPUs (AMD EPYC)."]}